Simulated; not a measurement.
{"formula": "ScPtSb", "space_group": "F-43m", "property": "quasiparticle band gap", "method": {"name": "G₀W₀ from r²SCAN, without phonons or spin–orbit coupling, but for the values that name the coupling", "program": "dft", "known_error": "In our tests on nine compounds of Fe, Co, Ni, Ru or Pt without moments, whose gaps are under 3 eV, G₀W₀ from r²SCAN missed the measured gap by 0.25 eV on average, and was usually too wide."}, "notes": ["For the gap with spin–orbit coupling, each band edge is moved as the coupling moves it in r²SCAN.", "The DFT code gives the quasiparticle levels, and our own scripts extrapolate them in plane waves and k-points and interpolate them onto a denser mesh of k-points."], "structure": {"cell": {"a": 6.352}, "sites": [["Sc", "4a", 0, 0, 0], ["Pt", "4c", 0.25, 0.25, 0.25], ["Sb", "4b", 0.5, 0.5, 0.5]], "relaxed_in": "r²SCAN", "starting_structure": "a calculated one from the Materials Project"}, "values": {"band_gap_eV": 0.79, "gap_type": "indirect", "valence_top_at": "Γ", "conduction_bottom_at": "X", "least_direct_gap_eV": 1.02, "least_direct_gap_at": "Γ", "numerical_error_eV": 0.07, "quasiparticle_weight_at_valence_top": 0.76, "quasiparticle_weight_at_conduction_bottom": 0.75, "gap_between_the_same_states_in_r²SCAN_eV": 0.75, "gap_between_the_same_states_with_bare_exchange_eV": 3.8, "band_gap_with_spin_orbit_eV": 0.63, "least_direct_gap_with_spin_orbit_eV": 0.84}, "ground_state": {"method": "r²SCAN", "program": "dft", "energy_above_hull_meV_per_atom": 0, "band_gap_eV": 0.75, "band_gap_with_spin_orbit_eV": 0.59, "magnetic_order": "none"}, "notes_on_the_results": {"notes": ["On 343 k-points, with the screening and the empty bands cut off at 100 eV, G₀W₀'s gap is an unconverged 0.94 eV. Extrapolating the mesh, from 128 and 343 points, changes that by 0.00 eV. Extrapolating the basis, by runs with harder PAW files and cutoffs of up to 600 eV on a coarser mesh, changes it by −0.15 eV. The numerical error is about ±0.07 eV, mostly from the basis."]}, "run_times": {"this_property": ["G₀W₀@r²SCAN quasiparticle energies with their ground state, 5 runs (3 atoms): from 6 s (2×2×2 k-mesh, 167 bands, 100 eV screening cutoff) to 31 s (7×7×7 k-mesh, 167 bands, 100 eV screening cutoff) on 4 vCPUs (AMD EPYC), summing to 88 s.", "G₀W₀@r²SCAN quasiparticle energies with their ground state (3 atoms, 2×2×2 k-mesh, 2,163 bands, 600 eV screening cutoff): 26 s on 16 vCPUs (AMD EPYC).", "r²SCAN single point with band energies, 2 runs (3 atoms, 7×7×7 k-mesh): 5 s (bands at 24 k-points) and 6 s (bands at 1 k-point) on 4 vCPUs (AMD EPYC).", "r²SCAN+SOC single point with band energies (3 atoms, 6×6×6 k-mesh, with a search for the band edges over many further k-points): 9 s on 4 vCPUs (AMD EPYC).", "Together these used 14 vCPU-minutes."]}}